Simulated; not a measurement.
{"formula": "SrInGaF6", "space_group": "P312", "property": "phonon spectrum", "method": {"name": "harmonic phonons by finite displacements in r²SCAN", "program": "Our DFT code for the forces and phonopy 4.13 for the interpolation, with our own scripts for the force constants and sums", "known_error": "In our tests of r²SCAN, 11 of 136 crystals with a measured structure had an imaginary mode, and in 7 crystals whose lowest mode was at 20i to 73i cm⁻¹, VASP's lay within 9 cm⁻¹ of it."}, "notes": ["The force constants are from frozen waves at 4 distinct wavevectors, on a superlattice that is at least 10 Å across.", "The LO–TO splitting is from Born charges and ε∞ found by perturbation theory in our DFT code with r²SCAN.", "The optical frequencies at Γ are without the shift of the longitudinal modes.", "The zone's boundary is listed only where a wave doubles the cell.", "The dispersion's lines are in the reciprocal axes of the conventional cell, and run from Γ up to the wave that doubles the primitive cell. A point with * is interpolated, which is least sure for the lowest branches, and can make a real mode imaginary. At ζ = 0 the longitudinal modes have their shift for that direction.", "A negative frequency is an imaginary one.", "The remaining notes are on the crystal's structure and ground state.", "The gap of a halide in r²SCAN is typically 25 to 35% too narrow, by our tests."], "caution": "Some of these results are doubtful; see the notes after them.", "values": {"has_imaginary_modes": true, "most_imaginary_frequency_cm-1": -39, "most_imaginary_at": "Γ", "highest_frequency_cm-1": 510, "optical_frequencies_at_gamma_cm-1": [-39, 50, 50, 57, 101, 101, 138, 185, 185, 198, 223, 223, 273, 273, 309, 315, 315, 330, 330, 348, 423, 450, 450, 503], "highest_longitudinal_frequency_at_gamma_cm-1": 505, "frequencies_at_zone_boundary_cm-1": {"M": [-36, -16, 31, 50, 52, 55, 95, 104, 136, 140, 153, 177, 187, 224, 228, 287, 298, 304, 318, 326, 330, 349, 367, 430, 443, 491, 506], "L": [-6, 14, 32, 41, 46, 66, 82, 114, 124, 132, 142, 177, 182, 229, 230, 277, 290, 318, 321, 322, 327, 362, 362, 435, 454, 456, 503], "A": [34, 34, 44, 44, 47, 64, 78, 95, 95, 166, 176, 185, 185, 229, 229, 277, 277, 318, 318, 336, 336, 347, 348, 442, 442, 486, 501]}, "dispersion_cm-1": {"(ζ, 0, 0)": {"ζ = 0": [-39, 0, 0, 0, 50, 57, 75, 101, 103, 138, 185, 198, 209, 223, 225, 273, 283, 309, 315, 321, 330, 348, 364, 423, 450, 503, 505], "ζ = 1/4*": [-35, 15, 21, 49, 57, 57, 78, 95, 107, 143, 180, 184, 199, 224, 225, 280, 291, 306, 316, 323, 328, 354, 362, 426, 446, 498, 505], "ζ = 1/2": [-36, -16, 31, 50, 52, 55, 95, 104, 136, 140, 153, 177, 187, 224, 228, 287, 298, 304, 318, 326, 330, 349, 367, 430, 443, 491, 506]}, "(ζ, ζ, 0)": {"ζ = 0": [-39, 0, 0, 0, 50, 57, 75, 101, 103, 138, 185, 198, 209, 223, 225, 273, 283, 309, 315, 321, 330, 348, 364, 423, 450, 503, 505], "ζ = 1/3*": [-23, 35, 43, 43, 50, 54, 95, 102, 128, 144, 155, 178, 188, 224, 226, 278, 304, 310, 316, 329, 335, 335, 367, 430, 464, 472, 506], "ζ = 1/2": [-36, -16, 31, 50, 52, 55, 95, 104, 136, 140, 153, 177, 187, 224, 228, 287, 298, 304, 318, 326, 330, 349, 367, 430, 443, 491, 506]}, "(0, 0, ζ)": {"ζ = 0": [-31, 0, 0, 0, 50, 50, 86, 101, 101, 153, 185, 185, 198, 223, 223, 273, 273, 315, 315, 330, 330, 344, 348, 450, 450, 486, 503], "ζ = 1/4*": [19, 22, 27, 40, 48, 49, 84, 95, 101, 156, 182, 189, 190, 225, 227, 272, 278, 315, 318, 326, 339, 346, 348, 441, 450, 486, 502], "ζ = 1/2": [34, 34, 44, 44, 47, 64, 78, 95, 95, 166, 176, 185, 185, 229, 229, 277, 277, 318, 318, 336, 336, 347, 348, 442, 442, 486, 501]}}, "density_of_states": {"bin_width_cm-1": 40, "percent_of_modes": [8, 13, 8, 7, 9, 8, 3, 12, 12, 4, 4, 6, 5], "percent_imaginary": 3.0}, "mean_frequency_cm-1": null, "zero_point_energy_meV_per_atom": null, "vibrational_entropy_J_per_K_mol_atoms": null, "isochoric_heat_capacity_J_per_K_mol_atoms": null}, "structure": {"cell": {"a": 5.924, "c": 5.395}, "sites": [["Sr", "1a", 0, 0, 0], ["In", "1d", "1/3", "2/3", 0.5], ["Ga", "1e", "2/3", "1/3", 0], ["F", "6l", 0.3961, 0.0721, 0.8014]], "relaxed_in": "r²SCAN", "starting_structure": "a calculated one from the Alexandria database"}, "ground_state": {"method": "r²SCAN", "program": "our DFT code", "energy_above_hull_meV_per_atom": 114, "magnetic_order": "none"}, "notes_on_the_results": {"notes": ["There are imaginary modes at 3 of the 4 wavevectors that were calculated. The lowest calculated mode is 39i cm⁻¹ at Γ. It has 58% of its kinetic energy on F, 26% on Sr and 12% on Ga. F moves furthest. So the crystal would distort at 0 K, unless zero-point motion prevents it. Heat can make such a structure stable, which harmonic phonons can't show.", "The sums over the modes don't count as values, since they need every mode to be real. With every imaginary mode, which is 3.0% of all, taken as a real one of the same size, the sums over the zone give a mean frequency of 226 cm⁻¹, a zero-point energy of 42.0 meV per atom, and at 298 K an entropy of 33.1 and a heat capacity of 21.9 J/(K·mol of atoms). The lowest gap in the spectrum runs from 209 to 222 cm⁻¹."]}, "run_times": {"this_property": ["Our DFT code, r²SCAN single point, 47 runs: from 9 s (9 atoms, 96 k-points) to 43 s (18 atoms, 48 k-points) on 4 vCPUs, summing to 22 min.", "Our DFT code, r²SCAN DFPT permittivity and Born charges with their ground state (9 atoms, 80 k-points, further k-points of its own for the field's response): 8 s on 16 vCPUs (AMD EPYC).", "phonopy, phonon spectrum and thermal properties from given force constants (9 atoms): 4 s on 4 vCPUs (AMD EPYC).", "phonopy, phonon density of states from given force constants (9 atoms): 3 s on 4 vCPUs (AMD EPYC).", "phonopy, phonon dispersion from given force constants (9 atoms): 2 s on 4 vCPUs (AMD EPYC).", "Together these used 91 vCPU-minutes."]}}